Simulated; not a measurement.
{"formula": "Ba2ZnCl6", "space_group": "P2_1/c", "property": "relaxed structure and formation energy", "method": {"name": "r²SCAN+rVV10", "program": "dft"}, "notes": ["A learned potential took the relaxation's first steps, and DFT finished it. No distortion of lower symmetry was looked for, except any that an order of spins or orbitals brings, so the crystal may be unstable against one.", "The hull is built from a list of measured and predicted phases of these elements, in the same method. Most of those were relaxed by a learned potential and then loosely by DFT, which in a few left the potential's cell as it was.", "A label such as Cl1 counts that element's sites, in the structure's order.", "The formation energy is relative to bcc Ba, hcp Zn and Cl₂ molecules.", "Our list of phases has no other structure of this formula, so none was compared.", "The gap of a halide in r²SCAN+rVV10 is typically 25 to 35% too narrow, by our tests."], "structure": {"cell": {"a": 6.558, "b": 7.78, "c": 11.414, "beta": 123.45}, "sites": [["Ba", "4e", 0.2849, 0.0992, 0.742], ["Zn", "2a", 0, 0, 0], ["Cl", "4e", 0.1663, 0.0147, 0.2466], ["Cl", "4e", 0.2115, 0.71, 0.044], ["Cl", "4e", 0.3546, 0.1656, 0.0402]], "relaxed_in": "r²SCAN+rVV10", "before_relaxation": {"source": "a calculated one from the Alexandria database", "space_group": "P2_1/c", "cell": {"a": 6.819, "b": 8.016, "c": 11.593, "beta": 124.04}, "sites": [["Ba", "4e", 0.2813, 0.1054, 0.7428], ["Zn", "2a", 0, 0, 0], ["Cl", "4e", 0.1476, 0.0211, 0.2422], ["Cl", "4e", 0.2107, 0.7085, 0.0513], ["Cl", "4e", 0.3537, 0.1571, 0.0457]]}}, "values": {"formation_energy_eV_per_atom": -2.483, "energy_above_hull_meV_per_atom": 14, "cohesive_energy_eV_per_atom": 4.04, "band_gap_eV": 5.16, "gap_is_direct": true, "least_direct_gap_eV": 5.16, "density_g_per_cm3": 3.78, "volume_Å3_per_atom": 26.99, "magnetic_order": "none", "dimensions_of_bonding": 3, "is_polar": false, "nearest_neighbours_Å": {"Zn–Cl": 2.4, "Ba–Cl": 3.09}, "neighbours": {"Ba": "9 Cl (8 at 3.09 to 3.22 and 1 at 3.64 Å)", "Zn": "6 Cl (2 at 2.40, 2 at 2.47 and 2 at 2.55 Å) [ZnCl₆ octahedron, angles 86 to 94°]", "Cl1": "1 Zn at 2.40 Å and 3 Ba (1 at 3.11, 1 at 3.16 and 1 at 3.64 Å)", "Cl2": "1 Zn at 2.55 Å and 3 Ba (1 at 3.15, 1 at 3.19 and 1 at 3.21 Å)", "Cl3": "1 Zn at 2.47 Å and 3 Ba (1 at 3.09, 1 at 3.17 and 1 at 3.22 Å)"}, "shortest_distances_of_other_pairs_Å": {"Ba–Zn": 3.89}, "lowest_mixture_of_other_formulas": [{"formula": "BaZnCl4", "space_group": "Pnna", "share_of_atoms": 0.667, "formation_energy_eV_per_atom": -2.231, "structure_is_from": "the Materials Project"}, {"formula": "BaCl2", "space_group": "Pnma", "share_of_atoms": 0.333, "formation_energy_eV_per_atom": -3.03, "structure_is_from": "the Materials Project"}], "energy_above_that_mixture_meV_per_atom": 14}, "notes_on_the_results": {"notes": ["Through its 9 Cl, Ba shares faces with 2 Ba and 2 Zn, edges with 2 Ba and 1 Zn, and corners with 8 Ba and 1 Zn. Through its 6 Cl, Zn shares faces with 4 Ba, edges with 2 Ba, and corners with 2 Ba.", "No moments survive from a start with parallel spins.", "The band gap is direct, at Γ."], "on_the_method": {"known_error": "On compounds with a large volume per atom in our tests, it missed measured formation enthalpies by 0.06 eV per atom and volumes by 1.7% on average. Its competing phases and elements may have used any of our builds. Put on one zero, their energies agreed within 0.13 meV per atom in nine of ten, but about one magnetic run in fifty ended in another state."}}, "run_times": {"relaxation_and_ground_state": ["The learned potential PET-MAD, first guess at the structure, which DFT may not use (18 atoms): 20 s on 4 vCPUs (AMD EPYC).", "r²SCAN+rVV10 single point, 2 runs (18 atoms): 13 s (24 k-points, spin-polarised) and 26 s (80 k-points) on 16 vCPUs (Intel Xeon).", "r²SCAN+rVV10 relaxation (18 atoms, 24 k-points, 5 steps): 12 s on 16 vCPUs (Intel Xeon).", "r²SCAN+rVV10 single point with band energies (18 atoms, 24 k-points, bands at 73 k-points): 18 s on 16 vCPUs (Intel Xeon).", "r²SCAN+rVV10 single point with band energies (18 atoms, 24 k-points, bands at 5 k-points): 19 s on 4 vCPUs (Intel Xeon).", "Together these used 21 vCPU-minutes."]}}